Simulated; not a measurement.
{"formula": "LuAuGe", "space_group": "P6_3mc", "property": "Seebeck coefficient against doping and temperature", "of": {"carriers": "holes"}, "method": {"name": "Boltzmann equation at a constant relaxation time, on HSE06's bands with spin–orbit coupling, as our own script fitted them to its levels and r²SCAN's", "program": "The DFT code and BoltzTraP2 26.3.1", "known_error": "In our tests on five undoped semimetals at 300 K, it had the wrong sign in two, and missed the measured coefficients by 8 to 79 μV/K, while it gave another, Fe₂VAl, a false gap of about 1 eV. In later tests with the DFT code on ScAs and WSi₂, whose bands overlap by over 1 eV, it had the right signs, and missed their small coefficients by up to 7 μV/K. Our only test on a doped crystal whose bands overlap by over 0.1 eV in r²SCAN was Cu₃SbSe₄, which is really a semiconductor, and there it missed measured coefficients by up to 370 μV/K."}, "notes": ["BoltzTraP2 interpolated the bands from 725 k-points that symmetry leaves distinct, and misses further points near the edges by about 3 meV.", "Each mass is that of one parabolic band with as many holes and the same conductivity or Seebeck coefficient. Those are of the holes alone, and count the undoped crystal's own among them.", "The values without an axis are for grains of all orientations side by side.", "While one sign of carrier conducts, the coefficient depends on how the relaxation time changes with energy, and not on its length. The second set of values has scattering in proportion to the density of states, which in doped crystals missed measurements by more, nearly always falling short, and sometimes had the wrong sign. Among undoped semimetals it had the measured sign in CoSi, NbP, NbAs, TaAs and ScAs, but on r²SCAN's bands not in Fe₂VAl.", "Doping only moves the Fermi level in the static crystal's bands, which is crude at 10²¹ per cm³. Phonon drag and polarons are left out, and whether the crystal can be so doped or so heated isn't calculated."], "caution": "Some of these results are doubtful; see the notes after them.", "values": {"seebeck_coefficient_microvolt_per_K": null}, "structure": {"cell": {"a": 4.394, "c": 7.151}, "sites": [["Lu", "2a", 0, 0, 0], ["Au", "2b", "1/3", "2/3", 0.2015], ["Ge", "2b", "1/3", "2/3", 0.7957]], "relaxed_in": "r²SCAN", "starting_structure": "a measured one from the Crystallography Open Database"}, "ground_state": {"method": "r²SCAN", "program": "dft", "energy_above_hull_meV_per_atom": 0, "magnetic_order": "none"}, "notes_on_the_results": {"notes": ["The fit to HSE06's levels misses by more than our check allows. So the figures are only a guide, and aren't counted as this crystal's values.", "The bands are r²SCAN's, corrected by a fit to HSE06's own levels at 62 k-points. Near the edges the fit misses a point that is left out of it by about 31 meV, on average.", "The bands have an overlap of 0.60 eV, against an overlap of 0.45 eV in r²SCAN with spin–orbit coupling. A narrow gap or an overlap can change much with the method, and these results with it. HSE06 was made self-consistent on a thin k-mesh, which can widen a narrow gap by about 0.05 eV.", "Within 0.3 eV of their top, the valence bands have maxima at Γ (one valley, shared by 2 bands). Near the valence band's top the fit misses one of HSE06's own levels by 28 meV, so a valley there may be only the fit's, and the holes' masses and coefficients may be well off.", "If the real crystal has a gap, even HSE06 may leave it too narrow or closed, since the structure was relaxed without one, which can move the bonds that set it.", "The undoped crystal's own electrons and holes change the coefficient by 10 μV/K or more up to 10²⁰ per cm³ at 300 K, up to 10²⁰ at 600 K and up to 10²⁰ at 900 K, and the second set's often at heavier doping and lower temperature too. Those values, of which some even have their sign reversed, hang on the overlap, and on giving electrons and holes the same relaxation time.", "The undoped values hang on the overlap, and the coefficient above all on the assumption that electrons and holes have the same relaxation time. At 300, 600 and 900 K the two sets disagree even in its sign, so the bands alone don't settle it.", "A null Seebeck coefficient at one doping is where the Fermi level would lie over 0.5 eV beyond the overlap, which wasn't calculated.", "The highest power factor is sought among the dopings of 10¹⁷ to 10²¹ per cm³ that give the coefficient the carriers' own sign, and leave the Fermi level within 0.5 eV of the overlap. At 600 and 900 K it is still rising at one of those limits. At 300, 600 and 900 K its coefficient is under 100 μV/K in size, so the carriers' own conduction of heat would leave a poor thermoelectric."]}, "run_times": {"this_property": ["r²SCAN+SOC single point with band energies, 13 runs (6 atoms, 600 k-points): from 15 s (bands at 8 k-points) to 32 s (bands at 82 k-points) on 16 vCPUs (AMD EPYC), summing to 5.1 min.", "Gaussian-process model of a hybrid's correction to the bands, 5 runs: 5 to 7 s each on 4 vCPUs (AMD EPYC), summing to 27 s.", "HSE06+SOC single point with band energies, 4 runs (6 atoms, 48 k-points, light settings): from 2.2 min to 2.5 min (both of those: bands at 12 k-points) on 16 vCPUs (AMD EPYC), summing to 9.7 min.", "BoltzTraP2, band interpolation and Boltzmann transport (6 atoms, 20 bands, 725 irreducible k-points): 79 s on 4 vCPUs (AMD EPYC).", "BoltzTraP2, band interpolation and search for valleys (6 atoms, 20 bands, 725 irreducible k-points): 59 s on 4 vCPUs (AMD EPYC).", "Together these used 4.1 vCPU-hours."]}}